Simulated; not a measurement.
{"formula": "CaLu2O4", "space_group": "Pnma", "property": "point defect", "of": {"defect": "Zr on Lu's site", "site": ["Lu", "4c", 0.0769, 0.25, 0.8895]}, "method": {"name": "r²SCAN supercell at one k-point, searched from several starting structures in PBEsol, corrected for its size, and set against HSE06's band edges", "program": "VASP 6.6.1, with our DFT code for the band edges and the permittivity, and pydefect 0.10.1 for the correction", "known_error": "Twenty donors' levels were 0.15 eV from measured ones on average, but the seven deeper than 0.1 eV were 0.4 off and the worst 1.4; formation energies were 0.5 eV off for Schottky and Frenkel pairs, nearly all in halides, and a like calculation of neutral oxygen vacancies was 0.8 eV off."}, "notes": ["Charges from +1 to −1 were calculated, in a supercell of 84 atoms whose images lie 9.7 Å apart. There, at one mean-value k-point, away from Γ, VASP relaxed twelve defect structures with PBEsol, and then, with r²SCAN, the best at each charge that the defect held. A relaxation stops, often at its first step in the second functional, once it is predicted to gain under 4 meV more in the first or 8 meV in the second, and that gain is counted. One that runs out of steps may have up to 50 meV left. The size correction (after Kumagai and Oba) uses a static permittivity of 18 to 48 by axis. Of two sites it is on the one that is lowest at a charge of +1, by 0.27 eV in PBEsol. Its other charges were started only there, and on another site its levels may differ.", "The remaining notes are on the crystal's structure and ground state.", "The gap in r²SCAN is typically 20 to 30% too narrow, by our tests."], "caution": "Some of these results are doubtful; see the notes after them.", "structure": {"cell": {"a": 9.692, "b": 3.285, "c": 11.549}, "sites": [["Ca", "4c", 0.2454, 0.25, 0.1489], ["Lu", "4c", 0.0769, 0.25, 0.8895], ["Lu", "4c", 0.0786, 0.25, 0.3876], ["O", "4c", 0.0781, 0.25, 0.5801], ["O", "4c", 0.2866, 0.25, 0.8185], ["O", "4c", 0.3685, 0.25, 0.5214], ["O", "4c", 0.491, 0.25, 0.2858]], "relaxed_in": "r²SCAN", "starting_structure": "a measured one from the Crystallography Open Database"}, "values": {"host_band_gap_eV": 5.35, "stable_charges": [1, 0], "further_charges_may_be_stable": true, "transition_levels": [{"charges": "+1/0", "above_valence_band_eV": 4.72, "below_conduction_band_eV": 0.62, "kind": "electron localised at the defect"}], "formation_energy_with_fermi_level_at_valence_band_top_eV": {"+1": -4.25, "0": 0.48, "-1": 5.91}, "formation_energy_with_fermi_level_in_mid_gap_eV": -1.57, "growth_for_these_energies": {"favours_the_defect": "most", "chemical_potentials_from_elements_at_0_K_eV": {"Zr": -0.12, "Lu": -1.05}, "in_equilibrium_with": ["the phases into which the crystal would decompose, in its place", "solid CaO from the Materials Project", "solid Lu₂O₃ from the Materials Project", "solid Zr₃O from the Materials Project", "solid Ca₂ZrO₄ (structure by analogy)"]}, "unpaired_electrons": {"+1": 0, "0": 1}, "capture_of_a_carrier": {"charge_before": 0, "captures": "hole", "zero_phonon_line_eV": 4.73, "relaxation_energy_eV": 1.03, "mean_phonon_energy_meV": 65, "huang_rhys_factor": 15.9, "classical_barrier_to_nonradiative_capture_eV": 3.3, "emission_peak_if_radiative_eV": 3.69, "emission_width_at_300_K_eV": 0.66}}, "ground_state": {"method": "r²SCAN", "program": "our DFT code", "energy_above_hull_meV_per_atom": 32, "magnetic_order": "none"}, "notes_on_the_results": {"notes": ["Aligned by the mean electrostatic potential, HSE06's valence-band top lies 0.94 eV below r²SCAN's, and its conduction-band bottom 0.35 eV above r²SCAN's, whose gap is 4.05 eV with the supercell's settings. Unless it is said below, a deep level stays put while those edges move, so its depth changes by that edge's shift.", "At the level (+1/0) the electron is localised on a single Zr (one with 6 O neighbours). Its energy is taken from the orbital that it fills, in the distorted cell with that orbital empty, since r²SCAN would spread it out, and moves with the conduction-band bottom from r²SCAN to HSE06. It isn't known whether the defect can turn negative, since no starting structure put a second electron into the first one's distortion.", "At a charge of +1, it has 6 O at 2.05 to 2.18 Å, where Lu had 6 O at 2.14 to 2.30 Å. At a charge of 0 the defect has the localised electron. 64% of its orbital is on one Zr. The Zr's 6 bonds to O, of 2.05 to 2.18 Å, lengthen by between 0.00 and 0.11 Å.", "These energies put the crystal 32 meV per atom above its competing phases of other formulas, so it is taken as level with them, which narrows the chemical potentials' range or fixes them.", "At a charge of 0 the defect can capture a hole from the valence-band top, which frees 4.73 eV. The atoms then move, by 1.7 amu^½ Å in mass-weighted distance, and give 1.03 eV to phonons, so the emission peaks at 3.69 eV. Of that relaxation, 0.40 eV is the correction for the cell's size, mostly for the ions' polarisation beyond it. The motion and its forces are only those within the cell. By the forces that set off that motion, the phonons' mean energy is 65 meV, and so the Huang–Rhys factor is 16. That makes the band 0.61 eV wide at half its height in the cold, and 0.66 eV at 300 K. The two states' parabolas cross 3.3 eV up, which is the classical barrier to capture without light. Any error in HSE06's gap passes into these energies. Stiff modes rule the phonons' mean energy, so the Huang–Rhys factor is a lower bound. This isn't the light of a transition within Zr's own d or f shells, which wasn't calculated. In our tests in GaN, this method's emission peaks were 0.15 to 0.9 eV too low.", "Where Zr has a partly filled d or f shell, its levels are less sure, since r²SCAN misplaces such a shell. At a charge of −1 the extra electrons spread widely from each of the search's usual starting structures that settled in PBEsol, whose conduction band lies too low. So four distorted starting structures were relaxed again at a k-point where that band lies 0.70 eV higher. The lowest structure that kept those electrons localised was relaxed in r²SCAN at the usual k-point, and kept them there too.", "O₂ is taken as no richer than at 1000 K and 1 bar, and all else is at 0 K. With the Fermi level less than 4.25 eV above the valence-band top its energy is below zero, so it would form until it had pushed the Fermi level back.", "Only the nearest neighbours are listed, so longer bonds may be left out. HSE06 often makes so wide a gap too narrow, by a few tenths of an eV or, in the widest, by over 2 eV, so levels may lie further from one edge or both than is given, and one just inside the true gap may be missed. The edges' error also passes into the formation energies of charged states, and of those with a shallow or localised carrier."]}, "run_times": {"this_property": ["Our DFT code, r²SCAN single point (28 atoms, 24 k-points): 21 s on 4 vCPUs (Intel Xeon 6975P-C).", "Our DFT code, HSE06 single point (28 atoms, 12 k-points): 70 s on 16 vCPUs (Intel Xeon).", "Our DFT code, r²SCAN single point with band energies (28 atoms, 81 k-points, bands at 4 k-points): 30 s on 4 vCPUs (Intel Xeon 6975P-C).", "Our DFT code, r²SCAN DFPT Γ-point phonons, permittivity and Born charges with their ground state (28 atoms, 24 k-points, further k-points of its own for the field's response): 1.8 min on 16 vCPUs (AMD EPYC).", "pydefect, finite-size charge corrections, 18 runs: 2 to 6 s each on 4 vCPUs, summing to 50 s.", "Its runs, timed or not, include those on the perfect crystal, and any on an element, but not those behind its hull of competing phases."]}}